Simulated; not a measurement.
{"formula": "SrCa2Te3", "space_group": "Immm", "property": "electronic permittivity and Born charges", "method": {"name": "HSE06 perturbation theory, with the ions held, on the structure from r²SCAN+rVV10", "program": "dft", "known_error": "In our tests of HSE06 on 19 crystals without moments, the electronic permittivity was typically 2% from the measured one, and at worst 35% too low."}, "notes": ["The indices and the reflectance, at normal incidence, hold well below the gap and above the vibrations, and the polarisability is by Clausius and Mossotti's relation. A single permittivity is a mean over directions, and the single index and the reflectance follow from the mean electronic permittivity. The principal indices are listed lowest first, and the birefringence is their spread.", "Tensors have x along a and y in the plane of a and b, and a Born tensor is that of the atom at its site's listed position, with a row for each direction of the field. An element's sites are numbered in the structure's order.", "The structure's stability wasn't tested in HSE06.", "The values leave out spin–orbit coupling.", "The remaining notes are on the crystal's structure and ground state.", "The gap in r²SCAN+rVV10 is typically 20 to 30% too narrow, by our tests.", "With spin–orbit coupling a gap in r²SCAN+rVV10 is usually too narrow, so it needn't be nearer the real one than the gap without."], "caution": "Some of these results are doubtful; see the notes after them.", "structure": {"cell": {"a": 4.561, "b": 6.472, "c": 13.688}, "sites": [["Sr", "2a", 0, 0, 0], ["Ca", "4i", 0, 0, 0.3345], ["Te", "2d", 0.5, 0, 0.5], ["Te", "4j", 0.5, 0, 0.1738]], "relaxed_in": "r²SCAN+rVV10", "starting_structure": "a calculated one from the Alexandria database"}, "values": {"electronic_permittivity": 5.6, "refractive_index": 2.37, "principal_refractive_indices": [2.365, 2.367, 2.367], "birefringence": 0.001, "reflectance_below_the_gap": 0.165, "electronic_polarisability_Å3_per_formula_unit": 29.2, "electronic_permittivity_tensor": [[5.6, 0, 0], [0, 5.6, 0], [0, 0, 5.6]], "born_charges_e": [{"site": "Sr", "mean": 2.35, "tensor": [[2.29, 0, 0], [0, 2.32, 0], [0, 0, 2.43]]}, {"site": "Ca", "mean": 2.36, "tensor": [[2.39, 0, 0], [0, 2.36, 0], [0, 0, 2.32]]}, {"site": "Te1", "mean": -2.35, "tensor": [[-2.42, 0, 0], [0, -2.27, 0], [0, 0, -2.38]]}, {"site": "Te2", "mean": -2.35, "tensor": [[-2.33, 0, 0], [0, -2.39, 0], [0, 0, -2.34]]}]}, "ground_state": {"method": "r²SCAN+rVV10", "program": "dft", "energy_above_hull_meV_per_atom": 11, "magnetic_order": "none"}, "notes_on_the_results": {"notes": ["Those differ slightly, which adds to the error of any difference between the runs, and can by itself fail a check.", "The field's k-mesh was a little too coarse. So HSE06's response is corrected by two thirds of the change that r²SCAN shows from that mesh to a converged one, since HSE06's electronic permittivity changed by about that share in our tests. Uncorrected, the mean electronic permittivity is 5.46."]}, "run_times": {"this_property": ["HSE06 single point (6 atoms, 24 k-points): 9 s on 16 vCPUs (AMD EPYC).", "HSE06 DFPT permittivity and Born charges with their ground state (6 atoms, 24 k-points): 10 min on 16 vCPUs (AMD EPYC).", "r²SCAN DFPT permittivity and Born charges with their ground state (6 atoms, 24 k-points): 68 s on 4 vCPUs (AMD EPYC).", "r²SCAN DFPT permittivity and Born charges with their ground state (6 atoms, 72 k-points, further k-points of its own for the field's response): 48 s on 4 vCPUs (AMD EPYC).", "Together these used 2.8 vCPU-hours."]}}